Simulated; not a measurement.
{"formula": "CdS", "space_group": "R3m", "property": "dielectric response", "method": {"name": "r²SCAN perturbation theory for the field, and r²SCAN+rVV10 finite displacements for the vibrations, at 0 K", "program": "dft", "known_error": "In our tests against measurements, in r²SCAN, electronic permittivities of main-group and closed-shell compounds were typically 4% too high (65 crystals), and static ones under 20 were 4% off (85, mostly measured at room temperature)."}, "notes": ["The indices and the reflectance, at normal incidence, hold well below the gap and above the vibrations, and the polarisability is by Clausius and Mossotti's relation. A single permittivity is a mean over directions, and the single index and the reflectance follow from the mean electronic permittivity. The principal indices are listed lowest first, and the birefringence is their spread.", "Tensors have x along a and y in the plane of a and b, and a Born tensor is that of the atom at its site's listed position, with a row for each direction of the field. An element's sites are numbered in the structure's order.", "The listed frequencies are harmonic, at Γ and transverse, with each degenerate set given once. Stability away from Γ wasn't calculated.", "The static permittivity is for a cell that keeps its shape, so it leaves out any part from a piezoelectric strain.", "The remaining notes are on the crystal's structure and ground state.", "The gap in r²SCAN+rVV10 is typically 20 to 30% too narrow, by our tests."], "values": {"static_permittivity": 8.78, "electronic_permittivity": 5.42, "ionic_permittivity": 3.35, "refractive_index": 2.33, "principal_refractive_indices": [2.325, 2.325, 2.335], "birefringence": 0.01, "reflectance_below_the_gap": 0.159, "electronic_polarisability_Å3_per_formula_unit": 7.12, "static_permittivity_tensor": [[8.66, 0, 0], [0, 8.66, 0], [0, 0, 9.01]], "electronic_permittivity_tensor": [[5.41, 0, 0], [0, 5.41, 0], [0, 0, 5.45]], "born_charges_e": [{"site": "Cd1", "mean": 2.17}, {"site": "Cd2", "mean": 2.17, "tensor": [[2.15, 0, 0], [0, 2.15, 0], [0, 0, 2.22]]}, {"site": "Cd3", "mean": 2.15, "tensor": [[2.13, 0, 0], [0, 2.13, 0], [0, 0, 2.21]]}, {"site": "S1", "mean": -2.16, "tensor": [[-2.13, 0, 0], [0, -2.13, 0], [0, 0, -2.21]]}, {"site": "S2", "mean": -2.17, "tensor": [[-2.15, 0, 0], [0, -2.15, 0], [0, 0, -2.2]]}, {"site": "S3", "mean": -2.16, "tensor": [[-2.15, 0, 0], [0, -2.15, 0], [0, 0, -2.18]]}], "infrared_active_frequencies_cm-1": [36, 37, 119, 119, 231, 236, 247, 250, 299, 300], "permittivity_that_each_adds": [0.0, 0.0, 0.0, 0.0, 1.19, 2.16, 0.0, 0.0, 0.0, 0.0], "other_optical_frequencies_cm-1": [], "highest_polar_longitudinal_frequency_cm-1": 300}, "measured": ["Measured on CdS (wurtzite, P63mc): electronic permittivity 5.31.", "Measured on CdS (P63mc): electronic permittivity 5.2.", "Measured on CdS (wurtzite, P63mc): electronic permittivity 5.4.", "Measured on CdS (F-43m): highest zone-centre phonon 246 cm⁻¹ (film, 4.1 nm, 100 K, in situ resonant Raman).", "Measured on CdS (phase not stated): refractive index 2.5 (average index, visible).", "Measured on CdS (P63mc): refractive index 2.6 (at 500 nm, 298 K).", "Measured on CdS (P63mc): refractive index 2.48 (at 630 nm).", "Measured on CdS (P63mc): size of the birefringence 0.023 (cadmium yellow pigment).", "Measured on CdS (hexagonal, P63mc): size of the birefringence 0.023 (at 589 nm).", "Measured on CdS (P63mc): size of the birefringence 0.018 (single crystal, at 650 nm).", "Measured on CdS (hexagonal, P63mc): static permittivity 9.1 (298 K).", "Measured on CdS (P63mc): static permittivity 8.7 (300 K).", "Measured on CdS (P63mc): static permittivity 9.3.", "Measured on CdS (wurtzite, P63mc): zone-centre LO phonon 306 cm⁻¹ (A1).", "Measured on CdS (P63mc): zone-centre LO phonon 38 meV (approximate value).", "Measured on CdS (wurtzite, P63mc): zone-centre LO phonon 304 cm⁻¹ (A1)."], "structure": {"cell": {"a": 4.141, "c": 30.343}, "sites": [["Cd", "3a", 0, 0, 0], ["Cd", "3a", 0, 0, 0.2221], ["Cd", "3a", 0, 0, 0.4444], ["S", "3a", 0, 0, 0.0836], ["S", "3a", 0, 0, 0.3057], ["S", "3a", 0, 0, 0.528]], "relaxed_in": "r²SCAN+rVV10", "starting_structure": "a calculated one from the Alexandria database"}, "ground_state": {"method": "r²SCAN+rVV10", "program": "dft", "energy_above_hull_meV_per_atom": 0, "magnetic_order": "none"}, "notes_on_the_results": {"notes": ["Of the 3.35 that the ions add to the mean permittivity, 2.16 comes from the vibration at 236 cm⁻¹ (kinetic energy 78% S and 22% Cd) and 1.19 from that at 231 cm⁻¹ (78% S and 22% Cd). The polar vibrations' mean frequency, weighted by what each adds and taken over inverse squares, is 235 cm⁻¹.", "The lowest optical vibration's kinetic energy is 82% Cd and 18% S, and the highest one's 92% S."]}, "run_times": {"this_property": ["r²SCAN+rVV10 finite-difference Γ-point phonons with their ground state (6 atoms, 98 k-points): 19 s on 16 vCPUs (AMD EPYC).", "r²SCAN DFPT permittivity and Born charges with their ground state (6 atoms, 98 k-points, 784-point k-mesh for the density and further k-points of its own for the field's response): 83 s on 4 vCPUs (AMD EPYC).", "Together these used 11 vCPU-minutes."]}}